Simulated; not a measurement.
{"formula": "Cu2HgSiSeS3", "space_group": "Cm", "property": "surface energy and band edges", "of": {"face": "(1 1 0)", "terminations": ["half a plane of Hg, with Se at 0.74 Å beneath it as cut", "half a plane of Hg, with S at 0.73 Å beneath it as cut"]}, "method": {"name": "r²SCAN on a slab, with HSE06 for the band edges that are marked so", "program": "dft", "known_error": "In our tests on ten faces, ionisation energies were on average 0.4 eV off in HSE06 and 0.8 in r²SCAN, and up to 1.1 and 1.7 too low (MgO), and seven faces' affinities 0.3 and 0.4 eV off on average, and up to 0.9 and 1.2; the surface energy is untested."}, "notes": ["The cut leaves half of one plane on each side, and a face that ends in a whole plane can have very different values.", "The cut breaks 4.6 Hg–S (2.56 to 2.61 Å), 3.1 Cu–S (2.30 Å), 3.1 Cu–Se (2.45 Å) and 1.5 Hg–Se (2.63 Å) bonds per nm², for the two new faces together.", "The slab's two sides differ, so its energy and stress are their means, and any pair of numbers is in the order of the terminations.", "The slab is bare and stoichiometric. A learned potential (PET-OMat) chose its cut and starting positions, from which r²SCAN relaxed it, with its middle held. A reconstruction may have been missed.", "The values leave out spin–orbit coupling.", "The remaining notes are on the crystal's structure and ground state.", "r²SCAN puts Cu's and Ag's filled d levels too high, so such a compound's gap is typically 0.6 to 1.1 eV too narrow, and can close."], "caution": "Some of these results are doubtful; see the notes after them.", "values": {"mean_surface_energy_J_per_m2": 0.42, "ionisation_energy_eV": [4.92, 5.05], "electron_affinity_eV": [4.33, 4.46], "ionisation_energy_hse06_eV": [5.48, 5.62], "electron_affinity_hse06_eV": [4.09, 4.23], "mean_tensile_surface_stress_averaged_over_directions_N_per_m": -0.1, "outer_atoms_move_out_from_slab_middle_A": [{"Hg": -0.94}, {"Hg": -0.96}]}, "structure": {"cell": {"a": 7.843, "b": 7.825, "c": 6.487, "beta": 126.53}, "sites": [["Cu", "4b", 0, 0.2352, 0], ["Hg", "2a", 0.4923, 0, 0.488], ["Si", "2a", 0.9786, 0, 0.4771], ["Se", "2a", 0.3418, 0, 0.7573], ["S", "2a", 0.8973, 0, 0.7409], ["S", "4b", 0.3579, 0.2832, 0.2236]], "relaxed_in": "r²SCAN", "starting_structure": "a calculated one from the Open Quantum Materials Database", "slab": {"atoms": 80, "thickness_A": 24.5, "surface_cell": {"a": 6.49, "b": 10.21, "gamma": 100.3}}}, "ground_state": {"method": "r²SCAN", "program": "dft", "energy_above_hull_meV_per_atom": 30, "magnetic_order": "none"}, "notes_on_the_results": {"notes": ["Relaxing moves Hg atoms by up to 1.1 Å, so the values are of a face that has rearranged, and may no longer end as it was cut.", "Another cut of this face, which the learned potential puts about as low or lower, wasn't calculated to the end or failed a check."]}, "run_times": {"this_property": ["The learned potential PET-OMat, first guess at the structure, which DFT may not use (8 atoms): 18 s on 4 vCPUs (AMD EPYC).", "The learned potential PET-OMat, screening and relaxations of candidate slabs, 4 runs (at most 128 atoms): from 61 s (1 face) to 2.8 min (13 faces) on 16 vCPUs, summing to 6.2 min.", "r²SCAN single point, 7 runs: from 13 s (16 atoms, 105 k-points) to 5.0 min (80 atoms, 54 k-points, cell with vacuum) on 16 vCPUs, summing to 16 min.", "r²SCAN single point, 6 runs: from 14 s (8 atoms, 252 k-points) to 2.8 min (8 atoms, 1,260 k-points) on 4 vCPUs, summing to 6.3 min.", "r²SCAN relaxation in a fixed cell, 5 runs (cell with vacuum): from 24 s (24 atoms, 16 k-points, 5 steps) to 4.0 min (80 atoms, 12 k-points, 9 steps) on 16 vCPUs (AMD EPYC), summing to 9.6 min.", "r²SCAN single point, 13 runs: from 15 s (24 atoms, 25 k-points, cell with vacuum) to 5.2 min (80 atoms, 54 k-points, cell with vacuum) on 16 vCPUs (AMD EPYC), summing to 19 min.", "r²SCAN single point, 2 runs: 30 s (24 atoms, 9 k-points, cell with vacuum) and 32 s (8 atoms, 210 k-points) on 4 vCPUs (AMD EPYC).", "r²SCAN single point with band energies, 3 runs (cell with vacuum): from 59 s (40 atoms, 25 k-points, bands at 20 k-points) to 3.3 min (80 atoms, 15 k-points, bands at 17 k-points) on 16 vCPUs (AMD EPYC), summing to 7.3 min.", "r²SCAN single point with band energies (8 atoms, 100 k-points, bands at 1 k-point): 13 s on 4 vCPUs (AMD EPYC).", "HSE06 single point with band energies (8 atoms, 100 k-points, bands at 4 k-points): 38 s on 16 vCPUs (AMD EPYC).", "HSE06 single point, 3 runs (cell with vacuum): from 61 s (24 atoms, 9 k-points) to 2.8 min (48 atoms, 6 k-points) on 16 vCPUs (AMD EPYC), summing to 6.5 min.", "r²SCAN relaxation in a fixed cell (48 atoms, 12 k-points, cell with vacuum, 6 steps): 75 s on 16 vCPUs (AMD EPYC).", "r²SCAN single point with band energies (8 atoms, 128 k-points, bands at 1 k-point): 10 s on 4 vCPUs (Intel Xeon 6975P-C).", "Together these used 18 vCPU-hours.", "These runs were for 6 cuts of its faces together."]}}